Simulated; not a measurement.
{"formula": "Sc2GaAl2", "space_group": "Amm2", "property": "optical response and colour of a metal", "method": {"name": "r²SCAN", "program": "dft", "known_error": "In our tests on 21 metals, its reflectance near 633 nm missed the measured one by 4 percentage points in the median, but by 19 to 28 in copper, TiN and AuAl₂, and in an earlier test by 38 in VN."}, "notes": ["The spectrum is that of independent particles, without local fields or spin–orbit coupling. The free electrons' damping isn't calculated, but taken as 0.1 eV. The transitions between bands are smeared by 0.1 eV, and their lifetimes, which would smooth peaks and dips, are left out.", "A reflectance is a flat surface's at normal incidence, and the colour is that of its mirror reflection in daylight. They and ε are means over polarisations. The film is free-standing and has that mean ε, and the sunlight is AM1.5G. The sphere is far smaller than the wavelength, and a value for a range is a mean over photon energy. The dip is the lowest clear local minimum from 390 to 750 nm, and its place is only rough.", "The lowest plasmon is taken as the first energy at which ε₁ rises through zero with an ε₂ under 2, or under 5 if that zero is sharp. The strongest peak of energy loss can lie far higher. Over 8 eV ε₁ often grazes zero, so the plasmon can be many eV wide, and another zero could have counted. Its energy hasn't been tested against measurement."], "values": {"unscreened_plasma_energy_of_free_electrons_eV": 3.64, "least_unscreened_plasma_energy_over_polarisations_eV": 2.89, "polarisation_of_plasmon_and_onset": "along a", "lowest_plasmon_eV": 14.79, "interband_onset_eV": null, "reflectance_percent": {"450 nm": 49, "550 nm": 51, "633 nm": 53, "650 nm": 53}, "permittivity_at_633_nm": {"ε1": 2.2, "ε2": 22}, "dip_in_reflectance": {"wavelength_nm": 420, "reflectance_percent": 48}, "interband_ε2": {"0.5 eV": 38, "0.75 eV": 32, "1 eV": 25, "1.25 eV": 27, "1.5 eV": 25, "2 eV": 21, "3 eV": 15, "5 eV": 10}, "colour_CIELAB": {"L*": 77, "a*": 0, "b*": 3, "C*": 3}, "sunlight_absorbed_by_an_opaque_piece_percent": 45, "daylight_through_a_10_nm_film_percent": 23, "width_of_hyperbolic_range_eV": 0.0, "absorption_of_a_small_sphere_in_water_um2_per_um3": {"400 to 700 nm": 14, "700 to 1350 nm": 5.2}, "mean_interband_ε2_from_800_to_2500_nm": 29}, "structure": {"cell": {"a": 3.148, "b": 4.28, "c": 13.643}, "sites": [["Sc", "2a", 0, 0, 0], ["Sc", "2a", 0, 0, 0.2294], ["Ga", "2b", 0.5, 0, 0.4165], ["Al", "2b", 0.5, 0, 0.6153], ["Al", "2b", 0.5, 0, 0.815]], "relaxed_in": "r²SCAN", "starting_structure": "a calculated one from the Alexandria database"}, "ground_state": {"method": "r²SCAN", "program": "dft", "energy_above_hull_meV_per_atom": 38, "magnetic_order": "none"}, "notes_on_the_results": {"notes": ["The free electrons' plasma energy is 3.64 eV (4.3 along a, 3.6 along b and 2.9 along c). The plasmon is given for light polarised along a, where the crystal conducts best. That polarisation's ε₁ first rises through zero at 0.88 eV, but with an ε₂ of 24 that is too damped to count as a plasmon. The lowest zero that is sharp, or has little loss, is the plasmon at 14.79 eV.", "For light polarised along a, the ε₂ of the transitions between bands is already over 1 at 0.3 eV, the lowest energy that is looked at, so no onset is given. A clear window, in which it stays under 1 just above the plasmon, is looked for only where the plasmon lies under 5 eV.", "At 633 nm, depending on the polarisation, it reflects 52% along a, 52% along b and 56% along c, a contrast of 4 points.", "The absorption of a small sphere of it in water has no strong, clear peak between 0.5 and 5 eV, but rises to 51 μm² per μm³ by 5 eV. The sphere's plasmon needs ε₁ near −3.5 and a small ε₂.", "From 2.40 eV to 3.60 eV, ε₁ is negative for one polarisation and positive for another, and that is the widest of several such stretches. But to count as hyperbolic it has to be larger in size than ε₂ in both, and no such range is 0.05 eV wide. Within that stretch it comes nearest at 2.64 eV, where ε is −1.9 + 18i along a, 2.5 + 16i along b and 0.07 + 16i along c."]}, "run_times": {"this_property": ["r²SCAN single point with independent-particle optics (5 atoms, 640 k-points, 160-point k-mesh for the optics, 59 bands, k·p interpolation between the k-points): 46 s on 4 vCPUs (AMD EPYC)."]}}